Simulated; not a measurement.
{"formula": "SrBiO2Cl", "space_group": "Cmcm", "property": "electric field gradients and quadrupole couplings", "method": {"name": "r²SCAN", "program": "dft", "known_error": "In our tests on 74 crystals, 83 quadrupole couplings of various elements lay typically 10% from the measured ones, and within 25% four times in five, though small ones can be far off."}, "notes": ["The gradients are for atoms at rest. Vzz is the tensor's principal value of largest size. A coupling is the size of eQVzz/h, for the isotope's tabulated quadrupole moment Q (Stone, IAEA, INDC(NDS)-0833, 2021, and for Bi arXiv:2503.19488). The gradients are calculated with harder PAW data than usual, which can change the gradients at elements other than Bi by about a tenth.", "Spin–orbit coupling is left out, which can move the gradients at and beside Bi. In our tests it moved some heavy elements' by next to nothing, and Bi's in Bi₂Se₃ by over half.", "The remaining notes are on the crystal's structure and ground state.", "With spin–orbit coupling a gap in r²SCAN is usually too narrow, so it needn't be nearer the real one than the gap without."], "caution": "Some of these results are doubtful; see the notes after them.", "values": {"sites": {"Sr": {"Vzz_1e21_V_per_m2": 3.82, "asymmetry": 0.33, "isotope": "87Sr", "quadrupole_coupling_size_MHz": 28.2, "highest_NQR_line_MHz": 4.65}, "Bi": {"Vzz_1e21_V_per_m2": -42.5, "asymmetry": 0.3, "Vzz_axis": "along b", "isotope": "209Bi", "quadrupole_coupling_size_MHz": 434, "highest_NQR_line_MHz": 71.7}, "O": {"Vzz_1e21_V_per_m2": 5.72, "asymmetry": 0.8, "isotope": "17O", "quadrupole_coupling_size_MHz": 3.54, "highest_NQR_line_MHz": 0.967}, "Cl": {"Vzz_1e21_V_per_m2": -1.31, "asymmetry": 0.0, "isotope": "35Cl", "quadrupole_coupling_size_MHz": 2.58, "highest_NQR_line_MHz": 1.29}}}, "structure": {"cell": {"a": 5.734, "b": 12.461, "c": 5.612}, "sites": [["Sr", "4c", 0, 0.1096, 0.25], ["Bi", "4c", 0, 0.4182, 0.25], ["O", "8e", 0.267, 0, 0], ["Cl", "4c", 0, 0.7556, 0.25]], "relaxed_in": "r²SCAN", "starting_structure": "a calculated one from the Materials Project"}, "ground_state": {"method": "r²SCAN", "program": "dft", "energy_above_hull_meV_per_atom": 0, "magnetic_order": "none"}, "notes_on_the_results": {"notes": ["By Löwdin's projections, Bi's p orbital along the axis of Vzz holds 0.75 electrons, and the two across it 0.53 each on average. These counts move charge from anions to cations, so they compare only between sites with like neighbours, and to about 0.03 electron. In our tests such counts followed large changes of a gradient, but not always those of about 10%.", "Where the asymmetry is near 1, Vzz's sign and axis say little.", "The remaining notes are on the crystal's structure and ground state.", "Without spin–orbit coupling, a wide gap in r²SCAN of an oxide of Bi is typically within about 10% of the measured edge of absorption."]}, "run_times": {"this_property": ["r²SCAN single point with electric field gradients (10 atoms, 200 k-points, 800 eV cutoff): 20 s on 4 vCPUs (AMD EPYC).", "r²SCAN single point (10 atoms, 200 k-points): 13 s on 4 vCPUs (AMD EPYC).", "Together these used 2.2 vCPU-minutes."]}}